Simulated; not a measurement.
{"formula": "CrAgAu6", "space_group": "P4/mmm", "property": "Bader charges", "method": {"name": "r²SCAN, with Bader's analysis of the density", "program": "our DFT code", "known_error": "In our tests on over 100 crystals, our DFT code's and VASP's mean charges of an element differed by 0.01 e in the median, and by about 0.3 e at most, in perchlorates, where our DFT code's match a calculation with all the electrons."}, "notes": ["Sites are numbered by element in the order of the structure's list, and are given only where an element's atoms differ by 0.05 e or more.", "A Bader charge is not an oxidation state: in a salt it's usually smaller, and in an alloy it also counts how the atoms share the space.", "Our own script averages the atoms' charges, and gives any maximum of the density on a bond between two like atoms of a non-metal or metalloid to those atoms.", "Electrons between the atoms, as in an electride, count as an atom's unless the density has a maximum there.", "The values leave out spin–orbit coupling.", "The remaining notes are on the crystal's structure and ground state.", "r²SCAN puts the magnetic metals Cr, Fe and Co too low in energy beside many of their compounds, so one that has been made can seem unstable, most of all where that element is among its competing phases.", "r²SCAN can give a metal moments that are too large, or that the real one lacks, and can choose the wrong order."], "values": {"mean_charges_e": {"Cr": 1.02, "Ag": 0.28, "Au": -0.22}, "charges_of_unlike_sites_e": {"Au1": -0.29, "Au2": -0.12, "Au3": -0.22}, "mean_basin_volumes_Å3": {"Cr": 11.3, "Ag": 15.3, "Au": 18.6}}, "structure": {"cell": {"a": 4.112, "c": 8.158}, "sites": [["Cr", "1a", 0, 0, 0], ["Ag", "1b", 0, 0, 0.5], ["Au", "1c", 0.5, 0.5, 0], ["Au", "1d", 0.5, 0.5, 0.5], ["Au", "4i", 0, 0.5, 0.246]], "relaxed_in": "r²SCAN", "starting_structure": "a calculated one from the Alexandria database"}, "ground_state": {"method": "r²SCAN", "program": "our DFT code", "energy_above_hull_meV_per_atom": 12, "magnetic_order": "ferromagnetic"}, "run_times": {"this_property": ["Our DFT code, r²SCAN single point with Bader charges (8 atoms, 648 k-points, spin-polarised): 65 s on 4 vCPUs (AMD EPYC)."]}}